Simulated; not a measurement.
{"property": "capture of carriers at a defect's level", "host": "α-Al₂O₃", "formula": "Al2O3", "space_group": "R-3c", "defect": "an interstitial Pt", "symbol": "Pt_i", "level": "(+1/0)", "series": ["Capture at the levels of Pt_i in α-Al₂O₃", "Capture at the (+1/0) level of Pt_i in α-Al₂O₃, alone and with a neighbouring defect", "Capture at the (+1/0) level of interstitials in α-Al₂O₃", "Capture at the (+1/0) level of interstitial Pt, in several hosts"], "method": "Every value is calculated by DFT, and not measured, in our plane-wave PAW DFT code. Each is under its method's name: the screened hybrid HSE06; DD-r²SCAN, which is r²SCAN with a share of 1/ε∞ = 0.322 of unscreened exact exchange; the middle-range hybrid HISS; or plain r²SCAN, whose gap is too narrow. The cell has 190 sites, on r²SCAN's lattice, with one mean-value k-point and smooth cutoffs centred on 510 eV (HSE06 and HISS) and 570 eV (DD-r²SCAN and r²SCAN). Each charge's start came from a search of many sites, shapes and spins in r²SCAN and HSE06. HSE06 relaxed those starts. To find two states that a downhill path joins, one charge's structure is then given the other charge and relaxed. Each method relaxed both states at those spins, and followed each along the line through the minima, with closed shells kept unpolarised. Lower electronic states were searched for at both minima's structures, and not at the other points. The points take a looser SCF tolerance than the default, which moved a test's energy by under 0.2 meV. Where the carrier leaves its orbital on the defect, the difference of the two curves is extended as a straight line. Levels have Kumagai and Oba's correction (Phys. Rev. B 89, 195205), and count from that method's own band edges. The ions beyond the cell are added, as a second vibration that a point charge displaces, to the relaxation energies, Huang–Rhys factors, light, barriers and cross-sections. Cross-sections follow Alkauskas, Yan and Van de Walle (Phys. Rev. B 90, 075202), on each method's anharmonic curves. All take HSE06's electron–phonon coupling with the bands within 26 meV of the edge, uncorrected for the cell's charge, and a point charge's Sommerfeld factor at HSE06's harmonic mean mass. That analysis is by our own code. There is no spin–orbit coupling, dispersion term, vibrational entropy or narrowing of the gap by vibrations.", "lab_check": {"result": "This kind missed most of the marks that were set before it was compared with measurements. Only its levels passed. The figures are HSE06's, mostly for Si, Ge and GaN, and no gate oxide or silicon nitride was checked.", "levels": "Passed in HSE06 and DD-r²SCAN, and missed in the other two. 55 of 57 were found, and missed by 0.13 eV on average (10% of the gap), and by up to 0.67. DD-r²SCAN's missed by 0.13, HISS's by 0.18 and r²SCAN's by 0.28. Differences within a host missed by 0.14 eV, which is 90% of their mean size, though those over 0.2 eV had the right sign in 93% of pairs. The only three in oxides (Ga₂O₃ and ZnO) were all about 0.4 eV too shallow (34 to 71% of their depth). HSE06's gaps of GaN and AlN are 8% too narrow, and the other hybrids' 5 to 16% too wide. Oxides' gaps may be further off.", "relaxation_energies": "Missed. 20 were too large by 0.17 eV on average (53% of the measured mean), as an offset and not a factor, and the other hybrids' were larger still. In GaN about 0.07 eV of that comes from how the measured ones are defined. Changes within a host were good to 28%, and those over 0.1 eV had the right sign in 96% of pairs. Ten phonon energies were 37% too low, largely as they leave out the ions beyond the cell.", "light": "Missed. All 16 energies were too low, by 0.45 eV on average (17%; DD-r²SCAN's missed by 12% and HISS's by 11%) and by up to 1.3 in ZnO, though changes over 0.2 eV within a host all had the right sign. Ten widths in GaN were within 11% on average, but their order was unreliable.", "cross_sections": "Missed badly. 30 of 44 got a value. The 16 that release under three times their relaxation energy were off by a median factor of 10, and by up to 10⁵. The other 14 were off by a median factor of about 6,000, and by up to 10¹⁰ or more, nearly all too low, as were all 7 at attractive centres.", "barriers": "Missed. The cross-sections' own had a value for only 11, which missed by 0.02 eV on average, or as much as their size. Of the 16 classical barriers on the curves, 8 were under 0.1 eV, and the rest were 0.12 to 2.3 eV. So a high barrier or a small cross-section here doesn't show that the real capture is slow."}, "known_error": "A random sample, of 69 levels of 25 defects, was repeated in HSE06 in a cell about twice as large, at one k-point. In gaps over 2 eV the levels moved by 0.3% of the gap on average, the relaxation energies by 1.5% of their mean and the barriers by 5% of theirs. In narrower gaps those were 1.3%, 7% and 27%, the last mostly in a few cases. Cross-sections typically moved under twofold, but at worst by over 10⁵ (in Ge). By the later, fuller set of those repeats, about one in nine distances between the minima, and one in seven Huang–Rhys factors, moved by 10% or more. Searching 26 crossings in all coordinates changed their barriers by about 20% of their mean, and lowered 5 by over 0.1 eV. In a small cell, VASP's HSE06 repeated 172 sums of the two relaxation energies to 0.3% of their mean in the wider gaps, and to 0.5% in the narrower. In one more it ended in another electronic state, and was 55% higher. A barrier that rests on an extended curve is rough. Searching 47 defects again, with three times the random moves, found a state that was over 0.1 eV lower at 5 of their 154 stable charges (3%), all in oxides.", "definitions": "Q is the mass-weighted distance along the straight line from the higher charge's minimum (x = 0) to the lower's (x = 1). A charge's relaxation energy is its energy at the other's structure above its own minimum. Its phonon energy is from the cell's curvature along Q about that minimum, and its Huang–Rhys factor counts the phonons in its relaxation. A barrier on the curves is the least classical energy at which the two states meet, with the carrier at its band's edge. Tunnelling or a crossing off the line can make a real activation energy far lower, and a repulsive centre's field adds to it. Marcus's is (released − λ)²/4λ, for the mean relaxation energy λ, where the two are within twofold. A capture is inverted if it releases more than the final charge's relaxation energy. Light's energies are vertical ones, between the level and that band's edge. They're given where they lie in the gap and both charges keep the carrier on the defect, and don't show that it glows. A width is at half height, for a Gaussian. It takes one vibration along the line for all those in the cell, and so is narrower than they would give wherever soft and stiff ones both take part. A cross-section is for direct capture by many phonons alone, into one final structure, and is the coefficient over √(3kT/m), with the density-of-states mass. It leaves out capture through excited or hydrogen-like states, other vibrations, Auger capture and light, so a real one can be far larger. The carrier is taken to be in its band, though many oxides trap holes by themselves. A host's atom between the sites, with an empty site beside it, has sometimes just swung aside by about 1 Å, with its bonds whole. A small v is a vacancy.", "notes_with_values_in_HSE06_unless_they_name_another_method": ["Some of these results are doubtful; see the notes after them."], "band_gap_eV": {"HSE06": 8.11, "DD-r²SCAN": 10.15, "HISS": 9.45, "r²SCAN": 7.15}, "level_above_valence_band_eV": {"HSE06": 3.98, "DD-r²SCAN": 5.09, "HISS": 4.74, "r²SCAN": 3.16}, "distance_between_the_minima_u½Å": {"HSE06": 11.6, "DD-r²SCAN": 12.65, "HISS": 12.5, "r²SCAN": 11.34}, "longest_move_of_an_atom_Å": {"HSE06": 0.73, "DD-r²SCAN": 0.8, "HISS": 0.79, "r²SCAN": 0.71}, "part_of_each_relaxation_energy_from_ions_beyond_the_cell_eV": 0.39, "states": [{"charge": 1, "net_spin_μB": 1, "structure_in_HSE06": "One Pt lies between the sites, with 6 O at 2.02 to 2.48 Å and 3 Al at 2.19 to 2.58 Å. Of the host's other atoms, these have drawn apart: O–Al from 1.86 to 2.48 Å.", "relaxation_energy_eV": {"HSE06": 1.93, "DD-r²SCAN": 2.06, "HISS": 2.09, "r²SCAN": 1.81}, "phonon_energy_meV": {"HSE06": 24, "DD-r²SCAN": 26, "HISS": 26, "r²SCAN": 24}, "Huang_Rhys_factor": {"HSE06": 68.0, "DD-r²SCAN": 68.0, "HISS": 70.0, "r²SCAN": 63.0}}, {"charge": 0, "net_spin_μB": 0, "structure_in_HSE06": "One Pt lies between the sites, with 3 O at 1.90 to 2.36 Å and 4 Al at 2.20 to 2.43 Å. Of the host's other atoms, these have drawn apart: O–Al from 1.97 to 2.78 Å and Al–O from 1.97 to 2.56 Å.", "relaxation_energy_eV": {"HSE06": 2.0, "DD-r²SCAN": 2.15, "HISS": 2.12, "r²SCAN": 1.98}, "phonon_energy_meV": {"HSE06": 24, "DD-r²SCAN": 26, "HISS": 26, "r²SCAN": 24}, "Huang_Rhys_factor": {"HSE06": 70.0, "DD-r²SCAN": 72.0, "HISS": 71.0, "r²SCAN": 70.0}}], "electron_capture": {"reaction": "Pt_i(+1) + e⁻ → Pt_i(0)", "centre": "attractive", "energy_released_eV": {"HSE06": 4.13, "DD-r²SCAN": 5.06, "HISS": 4.7, "r²SCAN": 3.99}, "barrier_on_the_curves_eV": {"HSE06": "over 2.5", "DD-r²SCAN": "not found, as the level stops moving", "HISS": "not found, as the level stops moving"}, "Marcus's_barrier_eV": {"HSE06": 0.6, "DD-r²SCAN": 1.04, "HISS": 0.8, "r²SCAN": 0.58}, "emitted_light_eV": {"HSE06": 2.14, "DD-r²SCAN": 2.91, "HISS": 2.58, "r²SCAN": 2.02}, "its_width_at_0_K_eV": {"HSE06": 0.5, "DD-r²SCAN": 0.5, "HISS": 0.5, "r²SCAN": 0.5}, "absorbed_light_that_frees_the_carrier_eV": {"HSE06": 6.06, "DD-r²SCAN": 7.12, "HISS": 6.79, "r²SCAN": 5.8}, "doubts_on_the_cross_section": "An attractive centre often captures much faster through its hydrogen-like states.", "direct_multiphonon_cross_section_at_300_K_cm²": {"HSE06": 4.6e-24, "r²SCAN": 3.3e-23}, "in_HSE06": {"coupling_eV_per_u½Å": 0.0068, "coupling_taken_at": "Pt_i(0)", "Sommerfeld_factor_at_300_K": 10.0, "coefficient_at_300_K_cm³_per_s": 8.6e-17, "cross_section_cm²": {"150 K": 6e-24, "450 K": 7.7e-24}, "its_activation_energy_near_300_K_eV": 0.01}}, "hole_capture": {"reaction": "Pt_i(0) + h⁺ → Pt_i(+1)", "centre": "neutral", "energy_released_eV": {"HSE06": 3.98, "DD-r²SCAN": 5.09, "HISS": 4.74, "r²SCAN": 3.16}, "barrier_on_the_curves_eV": {"DD-r²SCAN": "over 2.5", "HISS": "over 2.5"}, "Marcus's_barrier_eV": {"HSE06": 0.52, "DD-r²SCAN": 1.06, "HISS": 0.82, "r²SCAN": 0.21}, "emitted_light_eV": {"HSE06": 2.05, "DD-r²SCAN": 3.03, "HISS": 2.65, "r²SCAN": 1.35}, "its_width_at_0_K_eV": {"HSE06": 0.51, "DD-r²SCAN": 0.5, "HISS": 0.51, "r²SCAN": 0.51}, "absorbed_light_that_frees_the_carrier_eV": {"HSE06": 5.98, "DD-r²SCAN": 7.23, "HISS": 6.87, "r²SCAN": 5.13}, "direct_multiphonon_cross_section_at_300_K_cm²": {"HSE06": 1e-23, "DD-r²SCAN": "under 1e-24", "HISS": "under 1e-24", "r²SCAN": 3.5e-19}, "in_HSE06": {"coupling_eV_per_u½Å": 0.0079, "coupling_taken_at": "Pt_i(+1)", "Sommerfeld_factor_at_300_K": 1.0, "coefficient_at_300_K_cm³_per_s": 8e-17, "cross_section_cm²": {"150 K": 7.8e-24, "450 K": 2.3e-23}, "its_activation_energy_near_300_K_eV": 0.03}}, "agreement_between_methods": {"the_level_lies": {"in the gap's lower half": "HSE06 and r²SCAN", "in the gap's upper half": "DD-r²SCAN and HISS"}, "the_lower_barrier_on_the_curves_is": {"the hole's": "HSE06 and r²SCAN"}, "the_electron's_capture_is": {"inverted": "HSE06, DD-r²SCAN, HISS and r²SCAN"}, "the_hole's_capture_is": {"inverted": "HSE06, DD-r²SCAN, HISS and r²SCAN"}, "range_of_λ_among_the_hybrids_as_percent_of_its_mean": 7}, "atoms_in_HSE06": {"orbital_that_takes_the_carrier": "By Löwdin's projections at x = 0.43 and one k-point, which can make like atoms differ, it has 58% on Pt1 (mostly d), 12% on O2 (mostly p) and 10% on O4 (mostly p), and 0% on the half of the atoms that is furthest from the defect.", "bonds_and_near_distances_that_change_most_Å_from_+1_to_0": ["O1–Al1 2.476 → 1.831", "Al3–O1 1.943 → 2.561", "O6–Al2 1.960 → 2.558", "O5–Pt1 2.311 → 2.868", "Al2–O1 1.862 → 2.387", "O2–Pt1 2.045 → 2.488"], "columns": "atom | place at x = 0, in Å from the defect's middle | move to x = 1, in Å | moments at x = 0 and 1, in μB | Bader charges likewise", "nearest_atoms": ["Pt1 | 0.00 0.00 0.00 | 0.21 0.65 -0.24 | 0.64 0.00 | 0.10 -0.52", "O1 | 1.19 1.35 0.92 | -0.20 -0.29 0.53 | 0.08 0.00 | -1.51 -1.46", "O2 | -1.81 -0.28 0.91 | 0.09 -0.04 0.08 | 0.09 0.00 | -1.52 -1.69", "Al1 | 0.22 -0.60 2.09 | -0.18 0.17 -0.16 | -0.01 0.00 | 2.53 2.58", "O3 | -0.87 1.20 -1.67 | -0.11 -0.18 -0.09 | 0.00 0.00 | -1.62 -1.49", "O4 | 1.77 -0.39 -1.30 | 0.10 -0.18 -0.10 | 0.08 0.00 | -1.61 -1.67", "O5 | -0.82 -1.72 -1.30 | -0.03 -0.05 -0.04 | 0.08 0.00 | -1.63 -1.72", "Al2 | 0.10 2.58 0.03 | -0.29 0.18 0.23 | 0.00 0.00 | 2.58 2.52", "Al3 | 2.55 1.13 -0.45 | -0.01 -0.04 -0.14 | 0.00 0.00 | 2.59 2.56", "O6 | 1.51 2.42 -1.33 | 0.15 0.02 -0.15 | 0.00 0.00 | -1.72 -1.69"]}, "curves_in_HSE06": {"columns": "x | Q in u½Å | the cell's energy in eV above its own minimum, of Pt_i(+1) | of Pt_i(0). Brackets mark a point that the curve leaves out, as one charge's electrons are changing their state there or before it, and a dash one that wasn't obtained.", "points": ["-0.46 | -5.30 | 2.630 | 4.173", "-0.35 | -4.03 | 1.423 | 3.133", "-0.24 | -2.74 | 0.620 | 2.417", "-0.13 | -1.57 | 0.190 | 1.968", "0.00 | 0.00 | 0.000 | 1.601", "0.14 | 1.66 | 0.171 | 1.441", "0.29 | 3.31 | 0.561 | 1.408", "0.43 | 4.97 | 0.949 | 1.319", "0.57 | 6.63 | 1.166 | 1.028", "0.71 | 8.29 | 1.232 | 0.583", "0.86 | 9.94 | 1.302 | 0.173", "1.00 | 11.60 | 1.534 | 0.000", "1.13 | 13.15 | 2.001 | 0.186", "1.24 | 14.35 | 2.584 | 0.615", "1.35 | 15.68 | 3.497 | 1.407", "1.47 | 17.07 | (4.780) | 2.598"]}, "host_crystal": {"primitive_cell_Å": ["-4.7596 0.0000 0.0000", "2.3798 -4.1219 0.0000", "-2.3798 1.3740 4.3321"], "supercell_matrix": [[-2, -3, -1], [0, 2, -1], [3, 0, -1]], "nearest_image_Å": 12.7, "means_over_directions_in_r²SCAN": {"optical_permittivity": 3.1, "static_permittivity": 10.1, "mean_longitudinal_optical_phonon_meV": 108}, "masses_of_one_band_and_valley_in_HSE06": {"electron": {"density_of_states": 0.38, "harmonic_mean": 0.38}, "hole": {"density_of_states": 2.1, "harmonic_mean": 0.9}}}, "notes_on_the_results": {"notes_with_values_in_HSE06_unless_they_name_another_method": ["In HSE06 the bound on the electron's barrier holds only on this straight line. Two parabolas with the mean relaxation energy would cross at under half that height, so a bent path may be far lower.", "In HSE06 and r²SCAN an atom moves by over 0.6 Å, so one straight vibration describes the change only roughly.", "In DD-r²SCAN and HISS the level stops moving along the line before it reaches the conduction band. An excited state, which an extended curve may follow, or other motions could still take it there, so this doesn't show that electrons are captured slowly.", "In DD-r²SCAN and HISS the bound on the hole's barrier holds only on this straight line. Two parabolas with the mean relaxation energy would cross at under half that height, so a bent path may be far lower.", "In DD-r²SCAN and HISS a curve has a hump between the minima, so the straight line is a poor path, and its barriers, phonon energies and cross-sections may be far off."]}, "run_times": ["HSE06 relaxation and search for lower electronic states in our DFT code, 3 runs (191 atoms): 19 to 34 s each on one H100.", "HSE06 in our DFT code: both charges' relaxations, the points of both curves, and the searches for lower electronic states (191 atoms): 177 s on one H100.", "HSE06 relaxation of the perfect supercell, and band edges in the primitive cell, in our DFT code (190 atoms): 22 s on one H200.", "HSE06 electron–phonon couplings with the band edges in our DFT code (191 atoms): 111 s on one H100.", "DD-r²SCAN in our DFT code: both charges' relaxations, the points of both curves, and the searches for lower electronic states (191 atoms): 250 s on one H100.", "DD-r²SCAN relaxation of the perfect supercell, and band edges in the primitive cell, in our DFT code (190 atoms): 15 s on one H100.", "HISS in our DFT code: both charges' relaxations, the points of both curves, and the searches for lower electronic states (191 atoms): 226 s on one H100.", "HISS relaxation of the perfect supercell, and band edges in the primitive cell, in our DFT code (190 atoms): 28 s on one H200.", "r²SCAN in our DFT code: both charges' relaxations, the points of both curves, and the searches for lower electronic states (191 atoms): 730 s on 32 vCPUs (AMD EPYC 9755).", "r²SCAN relaxation of the perfect supercell, and band edges in the primitive cell, in our DFT code (190 atoms): 20 s on 32 vCPUs (Intel Xeon)."]}